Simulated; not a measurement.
{"material": "monolayer α-In₂Se₃ (octahedral In down) on NiAl(110)", "family": "contacts to monolayer semiconductors", "design": {"channel": "octa-down-In2Se3", "contact": "NiAl", "face": null}, "system": "monolayer α-In₂Se₃ (octahedral In down) on NiAl(110)", "channel": "α-In₂Se₃ (octahedral In down)", "contact": "NiAl", "contact_structure": "B2", "contact_face": "(110)", "method": "One unstrained sheet on a slab of the contact, relaxed in r²SCAN+rVV10 by our DFT code, with 0.1 eV of Gaussian smearing, from a structure that the learned potential PET-MAD had chosen and relaxed. The free sheet's HSE06 band edges, with spin–orbit shifts from r²SCAN in VASP, are placed by the electrostatic potential at the sheet's innermost atoms. The values are the cells' weighted mean.", "check_against_measurements": {"summary": "Against published spectra of 18 monolayers on clean conductors (such as those of Bruix et al.), hole barriers were 0.20 eV off (root mean square, and 0.64 at worst), and the change from one channel to another 0.13 eV off, while three monolayer transistors' electron barriers (Xing et al. and Liu et al.) were 0.16 to 0.63 eV under the calculated ones. The change from one contact to another is much less sure: in those spectra it was 0.23 eV off, no better than predicting no change (0.20), and in devices, mostly of thicker flakes that were calculated as one sheet, it was 0.34 eV off against 0.42, a gain that rests on one laboratory's series, with only 5 of 14 large calculated changes measured at half their size or more. One more measured contact gave no result, as its relaxation didn't settle. A later comparison, with one spectrum each of MoSSe, WSSe, PtTe₂, phosphorene, arsenene and PbI₂ (such as that of Sakano et al.), was worse: their hole barriers were 0.38 eV off (0.73 for phosphorene), and a change of channel 0.41 eV, against 0.73 for predicting none. Beyond those, only the dichalcogenides of Mo and W, PtSe₂, InSe and GaSe were compared. The other properties, the metallic compounds and most of the other contacts weren't.", "properties": {"electron barrier": {"bar": "missed, with an error of 0.23 eV in a change of contact in spectra, against 0.20 for predicting no change, though it met the bar in devices and, over all the spectra, for a change of channel", "least_change_taken_as_resolved": "0.45 eV"}, "hole barrier": {"bar": "missed, with an error of 0.23 eV in a change of contact in spectra, against 0.20 for predicting no change, though it met the bar in devices and, over all the spectra, for a change of channel", "least_change_taken_as_resolved": "0.45 eV"}}, "failed": {"a barrier's change between two contacts, against spectra": "an error in a change of 0.23 eV, against a bar of 0.40 and 0.20 for predicting no change, though it beat that against devices"}}, "limits": "This is an ideal, clean and static contact to an undoped sheet, unlike a metal that is evaporated straight onto one. The free sheet's edges are moved rigidly, which leaves out the contact's screening of the gap and the mixing of their states. Barriers read from transistors can be far lower. Only pure Fe, Co and Ni have spin, and no charge density wave is looked for, though a contact's free top layer can relax into one. The sheet can shift one thin slab's work function by up to about 0.3 eV.", "notes": ["its edges are moved with the potential at its middle, so once carriers enter a band that lies on one side, the barriers can be off by about 0.3 eV"], "caution": "Some of these results are doubtful; see the notes after them.", "definitions": "The electron barrier is the sheet's conduction edge less the Fermi level, and the hole barrier the Fermi level less its valence edge. The spacing is between the two facing planes of atoms. The work of separation parts the two without letting either relax.", "free_sheet": {"structure": "α", "lattice_A": [4.028, 4.028], "ionisation_energy_eV": 6.893, "electron_affinity_eV": 5.355}, "values": {"electron_barrier_eV": -0.136, "hole_barrier_eV": 1.674, "work_function_of_slab_underside_eV": 4.879, "vacuum_level_change_on_adding_sheet_eV": -0.097, "rigid_work_of_separation_J_per_m2": 1.809, "spacing_between_outer_planes_A": 2.118}, "cells": [{"contact_thickness": "5 planes", "contact_strains": [-0.0031, -0.0233], "area_A2": 56.2, "weight": 0.5, "values": {"electron_barrier_eV": -0.087, "hole_barrier_eV": 1.625, "work_function_of_slab_underside_eV": 4.88, "vacuum_level_change_on_adding_sheet_eV": 0.39, "rigid_work_of_separation_J_per_m2": 1.824, "spacing_between_outer_planes_A": 2.134}, "largest_force_eV_per_A": 0.034, "structure_from_learned_potential": {"cell_A": [[4.028, 0.0, 0.0], [0.0, 13.953, 0.0], [0.0, 0.0, 31.658]], "symbols": ["Se", "In", "Se", "In", "Se", "Se", "In", "Se", "In", "Se", "Se", "In", "Se", "In", "Se", "Se", "In", "Se", "In", "Se", "Al", "Al", "Al", "Al", "Al", "Ni", "Ni", "Ni", "Ni", "Ni", "Al", "Al", "Al", "Al", "Al", "Ni", "Ni", "Ni", "Ni", "Ni", "Al", "Al", "Al", "Al", "Al", "Ni", "Ni", "Ni", "Ni", "Ni", "Al", "Al", "Al", "Al", "Al", "Ni", "Ni", "Ni", "Ni", "Ni", "Al", "Al", "Al", "Al", "Al", "Ni", "Ni", "Ni", "Ni", "Ni"], "positions_A": [[2.8, 1.096, 24.534], [2.81, 3.35, 23.202], [3.247, 3.246, 20.66], [5.269, 1.967, 19.177], [3.238, 1.122, 17.385], [4.83, 4.551, 24.369], [4.772, 6.911, 23.166], [5.254, 6.643, 20.659], [7.355, 5.532, 19.046], [5.346, 4.277, 17.571], [2.767, 7.97, 24.486], [2.671, 10.403, 23.415], [3.259, 10.15, 20.967], [5.238, 9.145, 19.218], [2.868, 7.62, 17.348], [4.715, 11.577, 24.658], [4.781, 13.849, 23.308], [5.528, 13.763, 20.869], [7.592, 12.429, 19.202], [5.712, 11.222, 17.034], [0.031, -0.011, 15.273], [-0.013, 2.781, 15.334], [-0.008, 5.579, 15.271], [0.036, 8.364, 15.284], [-0.04, 11.164, 15.284], [2.02, 1.398, 15.143], [1.99, 4.187, 15.234], [2.014, 6.961, 15.174], [2.019, 9.756, 15.141], [2.033, 12.596, 15.119], [2.014, 0.0, 13.189], [2.014, 2.791, 13.189], [2.014, 5.581, 13.189], [2.014, 8.372, 13.189], [2.014, 11.162, 13.189], [0.0, 1.395, 13.241], [0.0, 4.186, 13.241], [0.0, 6.976, 13.241], [0.0, 9.767, 13.241], [0.0, 12.558, 13.241], [0.0, 0.0, 11.176], [0.0, 2.791, 11.176], [0.0, 5.581, 11.176], [0.0, 8.372, 11.176], [0.0, 11.162, 11.176], [2.014, 1.395, 11.152], [2.014, 4.186, 11.152], [2.014, 6.976, 11.152], [2.014, 9.767, 11.152], [2.014, 12.558, 11.152], [2.014, 0.0, 9.101], [2.014, 2.791, 9.101], [2.014, 5.581, 9.101], [2.014, 8.372, 9.101], [2.014, 11.162, 9.101], [0.0, 1.395, 9.155], [0.0, 4.186, 9.155], [0.0, 6.976, 9.155], [0.0, 9.767, 9.155], [0.0, 12.558, 9.155], [0.0, 0.0, 7.0], [0.0, 2.791, 7.0], [0.0, 5.581, 7.0], [0.0, 8.372, 7.0], [0.0, 11.162, 7.0], [2.014, 1.395, 7.15], [2.014, 4.186, 7.15], [2.014, 6.976, 7.15], [2.014, 9.767, 7.15], [2.014, 12.558, 7.15]]}, "structure_after_dft": {"cell_A": [[4.028, 0.0, 0.0], [0.0, 13.953, 0.0], [0.0, 0.0, 31.658]], "symbols": ["Se", "In", "Se", "In", "Se", "Se", "In", "Se", "In", "Se", "Se", "In", "Se", "In", "Se", "Se", "In", "Se", "In", "Se", "Al", "Al", "Al", "Al", "Al", "Ni", "Ni", "Ni", "Ni", "Ni", "Al", "Al", "Al", "Al", "Al", "Ni", "Ni", "Ni", "Ni", "Ni", "Al", "Al", "Al", "Al", "Al", "Ni", "Ni", "Ni", "Ni", "Ni", "Al", "Al", "Al", "Al", "Al", "Ni", "Ni", "Ni", "Ni", "Ni", "Al", "Al", "Al", "Al", "Al", "Ni", "Ni", "Ni", "Ni", "Ni"], "positions_A": [[1.28, 1.999, 23.962], [1.263, 4.326, 22.686], [3.235, 3.16, 20.75], [5.211, 1.958, 19.171], [3.18, 0.918, 17.483], [3.279, 5.49, 23.959], [3.333, 7.843, 22.717], [5.209, 6.552, 20.733], [7.256, 5.419, 19.134], [5.255, 4.228, 17.527], [1.312, 8.917, 24.065], [1.393, 11.234, 22.768], [3.161, 10.033, 20.827], [5.172, 8.926, 19.134], [2.968, 7.586, 17.444], [3.409, 12.422, 24.029], [3.306, 14.728, 22.707], [5.44, 13.672, 20.836], [7.47, 12.436, 19.146], [5.585, 11.147, 17.242], [0.048, -0.012, 15.324], [0.021, 2.779, 15.369], [0.022, 5.584, 15.335], [0.044, 8.378, 15.323], [-0.031, 11.161, 15.326], [2.056, 1.383, 15.237], [2.032, 4.184, 15.274], [2.043, 6.983, 15.257], [2.026, 9.78, 15.234], [2.031, 12.551, 15.223], [2.014, 0.0, 13.264], [2.014, 2.791, 13.264], [2.014, 5.581, 13.264], [2.014, 8.372, 13.264], [2.014, 11.162, 13.264], [0.0, 1.395, 13.314], [0.0, 4.186, 13.314], [0.0, 6.976, 13.314], [0.0, 9.767, 13.314], [0.0, 12.558, 13.314], [0.0, 0.0, 11.25], [0.0, 2.791, 11.25], [0.0, 5.581, 11.25], [0.0, 8.372, 11.25], [0.0, 11.162, 11.25], [2.014, 1.395, 11.226], [2.014, 4.186, 11.226], [2.014, 6.976, 11.226], [2.014, 9.767, 11.226], [2.014, 12.558, 11.226], [2.014, 0.0, 9.196], [2.014, 2.791, 9.196], [2.014, 5.581, 9.196], [2.014, 8.372, 9.196], [2.014, 11.162, 9.196], [0.0, 1.395, 9.207], [0.0, 4.186, 9.207], [0.0, 6.976, 9.207], [0.0, 9.767, 9.207], [0.0, 12.558, 9.207], [0.0, 0.0, 7.054], [0.0, 2.791, 7.054], [0.0, 5.581, 7.054], [0.0, 8.372, 7.054], [0.0, 11.162, 7.054], [2.014, 1.395, 7.262], [2.014, 4.186, 7.262], [2.014, 6.976, 7.262], [2.014, 9.767, 7.262], [2.014, 12.558, 7.262]]}}, {"contact_thickness": "6 planes", "contact_strains": [-0.0031, -0.0233], "area_A2": 56.2, "weight": 0.5, "values": {"electron_barrier_eV": -0.184, "hole_barrier_eV": 1.722, "work_function_of_slab_underside_eV": 4.877, "vacuum_level_change_on_adding_sheet_eV": -0.584, "rigid_work_of_separation_J_per_m2": 1.794, "spacing_between_outer_planes_A": 2.102}, "largest_force_eV_per_A": 0.031, "structure_from_learned_potential": {"cell_A": [[4.028, 0.0, 0.0], [0.0, 13.953, 0.0], [0.0, 0.0, 33.688]], "symbols": ["Se", "In", "Se", "In", "Se", "Se", "In", "Se", "In", "Se", "Se", "In", "Se", "In", "Se", "Se", "In", "Se", "In", "Se", "Al", "Al", "Al", "Al", "Al", "Ni", "Ni", "Ni", "Ni", "Ni", "Al", "Al", "Al", "Al", "Al", "Ni", "Ni", "Ni", "Ni", "Ni", "Al", "Al", "Al", "Al", "Al", "Ni", "Ni", "Ni", "Ni", "Ni", "Al", "Al", "Al", "Al", "Al", "Ni", "Ni", "Ni", "Ni", "Ni", "Al", "Al", "Al", "Al", "Al", "Ni", "Ni", "Ni", "Ni", "Ni", "Al", "Al", "Al", "Al", "Al", "Ni", "Ni", "Ni", "Ni", "Ni"], "positions_A": [[2.77, 13.549, 26.537], [2.686, 15.974, 25.45], [3.267, 15.733, 22.998], [5.247, 14.72, 21.261], [2.881, 13.2, 19.396], [4.729, 17.151, 26.688], [4.79, 19.429, 25.348], [5.537, 19.34, 22.909], [7.596, 18.014, 21.234], [5.704, 16.8, 19.082], [2.809, 20.623, 26.578], [2.817, 22.883, 25.257], [3.254, 22.781, 22.716], [5.275, 21.5, 21.231], [3.245, 20.661, 19.432], [4.837, 24.082, 26.427], [4.774, 26.438, 25.22], [5.266, 26.183, 22.713], [7.372, 25.066, 21.098], [5.363, 23.809, 19.627], [0.036, -0.007, 17.326], [-0.042, 2.793, 17.326], [0.031, 5.57, 17.319], [-0.01, 8.362, 17.381], [-0.008, 11.161, 17.316], [2.019, 1.384, 17.187], [2.033, 4.224, 17.166], [2.022, 6.979, 17.189], [1.991, 9.769, 17.286], [2.015, 12.541, 17.222], [2.014, 0.0, 15.237], [2.014, 2.791, 15.237], [2.014, 5.581, 15.237], [2.014, 8.372, 15.237], [2.014, 11.162, 15.237], [0.0, 1.395, 15.285], [0.0, 4.186, 15.285], [0.0, 6.976, 15.285], [0.0, 9.767, 15.285], [0.0, 12.558, 15.285], [0.0, 0.0, 13.217], [0.0, 2.791, 13.217], [0.0, 5.581, 13.217], [0.0, 8.372, 13.217], [0.0, 11.162, 13.217], [2.014, 1.395, 13.207], [2.014, 4.186, 13.207], [2.014, 6.976, 13.207], [2.014, 9.767, 13.207], [2.014, 12.558, 13.207], [2.014, 0.0, 11.167], [2.014, 2.791, 11.167], [2.014, 5.581, 11.167], [2.014, 8.372, 11.167], [2.014, 11.162, 11.167], [0.0, 1.395, 11.158], [0.0, 4.186, 11.158], [0.0, 6.976, 11.158], [0.0, 9.767, 11.158], [0.0, 12.558, 11.158], [0.0, 0.0, 9.104], [0.0, 2.791, 9.104], [0.0, 5.581, 9.104], [0.0, 8.372, 9.104], [0.0, 11.162, 9.104], [2.014, 1.395, 9.154], [2.014, 4.186, 9.154], [2.014, 6.976, 9.154], [2.014, 9.767, 9.154], [2.014, 12.558, 9.154], [2.014, 0.0, 7.0], [2.014, 2.791, 7.0], [2.014, 5.581, 7.0], [2.014, 8.372, 7.0], [2.014, 11.162, 7.0], [0.0, 1.395, 7.152], [0.0, 4.186, 7.152], [0.0, 6.976, 7.152], [0.0, 9.767, 7.152], [0.0, 12.558, 7.152]]}, "structure_after_dft": {"cell_A": [[4.028, 0.0, 0.0], [0.0, 13.953, 0.0], [0.0, 0.0, 33.688]], "symbols": ["Se", "In", "Se", "In", "Se", "Se", "In", "Se", "In", "Se", "Se", "In", "Se", "In", "Se", "Se", "In", "Se", "In", "Se", "Al", "Al", "Al", "Al", "Al", "Ni", "Ni", "Ni", "Ni", "Ni", "Al", "Al", "Al", "Al", "Al", "Ni", "Ni", "Ni", "Ni", "Ni", "Al", "Al", "Al", "Al", "Al", "Ni", "Ni", "Ni", "Ni", "Ni", "Al", "Al", "Al", "Al", "Al", "Ni", "Ni", "Ni", "Ni", "Ni", "Al", "Al", "Al", "Al", "Al", "Ni", "Ni", "Ni", "Ni", "Ni", "Al", "Al", "Al", "Al", "Al", "Ni", "Ni", "Ni", "Ni", "Ni"], "positions_A": [[2.791, 13.627, 26.438], [2.658, 16.048, 25.293], [3.206, 15.672, 22.829], [5.18, 14.62, 21.153], [2.918, 13.194, 19.414], [4.696, 17.182, 26.583], [4.79, 19.483, 25.297], [5.55, 19.243, 22.866], [7.598, 18.004, 21.196], [5.68, 16.792, 19.156], [2.81, 20.675, 26.532], [2.807, 22.952, 25.238], [3.213, 22.72, 22.702], [5.228, 21.456, 21.204], [3.184, 20.575, 19.417], [4.827, 24.151, 26.409], [4.801, 26.49, 25.166], [5.2, 26.154, 22.652], [7.261, 24.985, 21.093], [5.252, 23.778, 19.551], [0.031, 0.006, 17.319], [-0.038, 2.79, 17.33], [0.033, 5.564, 17.312], [-0.011, 8.356, 17.385], [-0.006, 11.167, 17.33], [2.019, 1.394, 17.212], [2.034, 4.198, 17.199], [2.021, 6.966, 17.221], [1.995, 9.774, 17.275], [2.016, 12.564, 17.249], [2.014, 0.0, 15.254], [2.014, 2.791, 15.254], [2.014, 5.581, 15.254], [2.014, 8.372, 15.254], [2.014, 11.162, 15.254], [0.0, 1.395, 15.303], [0.0, 4.186, 15.303], [0.0, 6.976, 15.303], [0.0, 9.767, 15.303], [0.0, 12.558, 15.303], [0.0, 0.0, 13.234], [0.0, 2.791, 13.234], [0.0, 5.581, 13.234], [0.0, 8.372, 13.234], [0.0, 11.162, 13.234], [2.014, 1.395, 13.226], [2.014, 4.186, 13.226], [2.014, 6.976, 13.226], [2.014, 9.767, 13.226], [2.014, 12.558, 13.226], [2.014, 0.0, 11.187], [2.014, 2.791, 11.187], [2.014, 5.581, 11.187], [2.014, 8.372, 11.187], [2.014, 11.162, 11.187], [0.0, 1.395, 11.174], [0.0, 4.186, 11.174], [0.0, 6.976, 11.174], [0.0, 9.767, 11.174], [0.0, 12.558, 11.174], [0.0, 0.0, 9.141], [0.0, 2.791, 9.141], [0.0, 5.581, 9.141], [0.0, 8.372, 9.141], [0.0, 11.162, 9.141], [2.014, 1.395, 9.152], [2.014, 4.186, 9.152], [2.014, 6.976, 9.152], [2.014, 9.767, 9.152], [2.014, 12.558, 9.152], [2.014, 0.0, 6.998], [2.014, 2.791, 6.998], [2.014, 5.581, 6.998], [2.014, 8.372, 6.998], [2.014, 11.162, 6.998], [0.0, 1.395, 7.21], [0.0, 4.186, 7.21], [0.0, 6.976, 7.21], [0.0, 9.767, 7.21], [0.0, 12.558, 7.21]]}}], "notes_on_the_results": {"notes": ["the sheet is polar, so its ionisation energy and affinity are those of the side that faces the contact; on the free sheet's far side the vacuum level differs from that side's by −1.36 eV, in r²SCAN", "in the slab's own method the sheet's conduction edge lies at −0.27 eV from the Fermi level, so with 0.1 eV of smearing electrons enter that band and hold the Fermi level there; the electron barrier uses HSE06's edge with its spin–orbit shift, which lies at +0.13 eV from that one", "a bond in the sheet has changed by over 10%, so the barriers only say where the free sheet's edges would lie"]}, "run_times": ["starting structure from the learned potential PET-MAD, 2 runs (70 to 80 atoms): 89 to 93 s each on 16 vCPUs (AMD EPYC).", "r²SCAN+rVV10 relaxation in our DFT code, 2 runs (70 to 80 atoms): 775 to 2,370 s each on 16 vCPUs (AMD EPYC, Intel Xeon).", "r²SCAN+rVV10 single point in our DFT code, 2 runs (70 to 80 atoms): 227 s each on 60 vCPUs (AMD EPYC).", "r²SCAN+rVV10 single points on the whole and its two parts in our DFT code, 2 runs (70 to 80 atoms): 295 to 358 s each on 16 vCPUs (AMD EPYC)."]}